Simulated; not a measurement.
{"formula": "Sr3ZnCoO6", "space_group": "C2/c", "property": "electric field gradients and quadrupole couplings", "method": {"name": "r²SCAN+U (U = 2.3 eV on Co)", "program": "dft", "known_error": "In our tests on 74 crystals, none a known magnet or with a U, 83 quadrupole couplings lay typically 10% from the measured ones, but small ones can be far off, and in four salts with nearly degenerate d orbitals Fe's Mössbauer splittings were mostly 1.6 to 3 times too large."}, "notes": ["The gradients are for atoms at rest. Vzz is the tensor's principal value of largest size. A coupling is the size of eQVzz/h, for the isotope's tabulated quadrupole moment Q (Stone, IAEA, INDC(NDS)-0833, 2021). A site's number counts its element's sites in the structure's order.", "The gradients are those of the magnetic state, whose order, uneven filling of the orbitals or slight distortion can give a site a gradient or an asymmetry that the structure's symmetry forbids. Where it makes a site's atoms differ, the largest is given. An NQR line leaves out the hyperfine field of that order, which would split it.", "The remaining notes are on the crystal's structure and ground state.", "The crystal's structure is within 0.1 Å of space group R-3c.", "In our tests on oxides, the gap in r²SCAN with a U missed measured ones by 0.5 eV on average, and was about as often too wide as too narrow.", "r²SCAN+U can choose the wrong magnetic order, or give one to a crystal that really has none.", "With a U, an order of the d orbitals can distort a crystal far more than it really does."], "caution": "Some of these results are doubtful; see the notes after them.", "values": {"sites": {"Sr1": {"Vzz_1e21_V_per_m2": 5.66, "asymmetry": 0.93, "isotope": "87Sr", "quadrupole_coupling_size_MHz": 41.7, "highest_NQR_line_MHz": 6.44}, "Sr2": {"Vzz_1e21_V_per_m2": 6.0, "asymmetry": 0.95, "isotope": "87Sr", "quadrupole_coupling_size_MHz": 44.3, "highest_NQR_line_MHz": 6.81}, "Zn": {"Vzz_1e21_V_per_m2": -5.16, "asymmetry": 0.15, "isotope": "67Zn", "quadrupole_coupling_size_MHz": 15.2, "highest_NQR_line_MHz": 4.54}, "Co": {"Vzz_1e21_V_per_m2": -14.4, "asymmetry": 0.49, "Vzz_axis": "at 74° to its shortest bond (to O)", "isotope": "59Co", "quadrupole_coupling_size_MHz": 146, "highest_NQR_line_MHz": 30.6}, "O1": {"Vzz_1e21_V_per_m2": 8.46, "asymmetry": 0.32, "isotope": "17O", "quadrupole_coupling_size_MHz": 5.23, "highest_NQR_line_MHz": 1.54}, "O2": {"Vzz_1e21_V_per_m2": 8.46, "asymmetry": 0.34, "isotope": "17O", "quadrupole_coupling_size_MHz": 5.24, "highest_NQR_line_MHz": 1.54}, "O3": {"Vzz_1e21_V_per_m2": 7.94, "asymmetry": 0.67, "isotope": "17O", "quadrupole_coupling_size_MHz": 4.91, "highest_NQR_line_MHz": 1.37}}}, "structure": {"cell": {"a": 9.019, "b": 9.495, "c": 6.632, "beta": 93.65}, "sites": [["Sr", "4e", 0, 0.1143, 0.25], ["Sr", "8f", 0.1827, 0.4318, 0.3858], ["Zn", "4e", 0, 0.7476, 0.25], ["Co", "4c", 0.25, 0.25, 0], ["O", "8f", 0.0702, 0.3442, 0.0441], ["O", "8f", 0.1321, 0.0929, 0.9143], ["O", "8f", 0.2231, 0.3151, 0.7237]], "relaxed_in": "r²SCAN+U (U = 2.3 eV on Co)", "starting_structure": "a measured one from the Crystallography Open Database"}, "ground_state": {"method": "r²SCAN+U", "program": "dft", "energy_above_hull_meV_per_atom": 0, "magnetic_order": "antiferromagnetic", "kind_of_order_is_decided_in_this_method": false}, "notes_on_the_results": {"notes": ["By Löwdin's projections, Co's d orbitals hold 7.10 electrons, and dxy + dx²−y² − (dxz + dyz)/2 − dz² is −0.49, with z along the axis of Vzz. These counts move charge from anions to cations, so they compare only between sites with like neighbours, and to about 0.03 electron. A positive imbalance makes Vzz more positive, but uneven p orbitals, which aren't counted, often outweigh it.", "Where the asymmetry is near 1, Vzz's sign and axis say little.", "The remaining notes are on the crystal's structure and ground state.", "The crystal's relaxation began in space group R-3c with 22 atoms in the primitive cell, and didn't keep that symmetry.", "One compound that might be among its lowest competing phases, Sr₅Co₄O₁₂ (from the Materials Project, space group P-3c1, with 126 atoms in its primitive cell), went uncalculated, so the energy above the hull may be too low.", "The magnetic order is undecided, since the lowest states are too close to rank with confidence.", "The electrons with a U may settle in several states, and this is the lowest that a search found in this cell."]}, "run_times": {"this_property": ["r²SCAN+U single point with electric field gradients (22 atoms, 128 k-points, spin-polarised): 59 s on 16 vCPUs (AMD EPYC).", "r²SCAN+U single point (22 atoms, 128 k-points, spin-polarised): 78 s on 16 vCPUs (AMD EPYC).", "Together these used 37 vCPU-minutes."]}}